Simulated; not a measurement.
{"material": "amorphous SiO₂/largely crystalline HfO₂ with an oxide layer of 50% Gd and 50% Y", "family": "dipole layers between amorphous silica and largely crystalline hafnia", "design": {"dopant": "Y", "codopant": "Gd", "share": 50}, "added_cations_1e14_per_cm2": {"Gd": 3.63, "Y": 3.63}, "method": "Learned potentials made this structure. NEP89 quenched the two films, and PET-MAD relaxed them, and then, with every mass set to 25 u, melted the middle of the stack at 5000 K, held it at 3200 K for 4.5 ps, cooled it to 1400 K in 9 ps and then to 100 K, and relaxed it. r²SCAN in VASP at 420 eV (PAW, Γ point, dipole correction) then relaxed it for up to 12 steps, towards 0.12 eV/Å. Atoms tagged 0 stayed where the potentials put them, and those tagged 2 moved as one body. A threshold shift is the vacuum step of a blank, which is the same stack with a layer of HfO₂, less this stack's. The learned potential is poor for open 4f shells, so it melted Y in place of Gd, and only the DFT relaxation tells the two apart. There Gd is trivalent, with its 4f electrons held in the core, so their levels are left out of the gap. Our DFT code has no PAW file of Eu, Gd or Yb with 4f in the core, so VASP calculated these cells. The undoped ones are our DFT code's.", "check_against_measurements": "This method missed its check: for six elements, differences between mean shifts were 0.32 V off, where 0.25 was allowed and predicting no change gives 0.44. That supports a large change's direction, and not its size. The other quantities are unchecked. Measured with Gd alone, in other stacks: about −0.35 V from a cap of unknown dose, though +0.11 V without the gate's silicon overlayer (Caraveo-Frescas et al., Applied Physics Letters, 2012). Measured with Y alone, in other stacks: −0.14 V for 0.1 nm of its oxide, and −0.22 V for 0.7 nm (Zheng et al., IEEE Transactions on Electron Devices, 2022).", "limits": "There is no silicon channel, gate metal or fixed charge, and the layer was put at the interface by hand. The potentials have no explicit long-range electrostatics. PET-MAD's energies favour large dipoles more than r²SCAN's do, so it probably exaggerates differences between layers. The slab's free faces can set its gap. The melt's height is fixed by an assumed volume for each oxide, which the added thickness mostly repeats.", "note": "This is one small glass. Its step scatters from glass to glass by 0.6 to 1.2 V, depending on the layer, so only the mean of many is a prediction. A state's shares are of its weight inside VASP's PAW spheres, and another division would give other shares.", "zero_of_the_shifts": "The blank only adds HfO₂ to HfO₂, which should shift nothing, yet its vacuum step lies 0.26 ± 0.05 V from that of the stack with no layer, for an unknown cause. So the zero of these shifts is unsure by about that much, and those from the blank were mostly more negative than the measured ones.", "threshold_shift_of_all_cells_V": {"mean": -0.5, "standard_error": 0.072, "cells": 128, "mean_from_the_stack_with_no_layer": -0.236}, "r2SCAN": {"vacuum_step_hafnia_less_silica_eV": -0.474, "slab_gap_eV": 2.959, "highest_filled_state_shares": {"O": 0.91, "Si": 0.01, "Hf": 0.07, "Gd": 0.01, "Y": 0.01}, "lowest_empty_state_shares": {"O": 0.62, "Si": 0.33, "Hf": 0.0, "Gd": 0.0, "Y": 0.05}, "threshold_shift_V": -1.911, "largest_force_left_eV_per_angstrom": 0.062, "dopants": {"Gd": {"effective_coordination_number": 5.6, "oxygen_bond_angstrom": 2.321, "share_of_its_oxygens_on_Si": 0.33, "share_of_its_oxygens_on_Hf": 0.61}, "Y": {"effective_coordination_number": 5.41, "oxygen_bond_angstrom": 2.271, "share_of_its_oxygens_on_Si": 0.44, "share_of_its_oxygens_on_Hf": 0.56}}, "Si_O_Si_bridges": 40, "oxygens_on_one_Si": 15, "O_O_bonds": 0}, "structure_from_the_learned_potentials": {"cell_angstrom": [10.5, 10.5, 30.0], "elements": "O Si Si Si O O O Si O O O Si Si O Si O Si Si Si O Si O O Si O O O Si Si O O O O O Si O O Si O O Si O O O O Si O O Si O O O O Si O Si O O O Si Si O O Si O O O O O O O O Hf O O Hf O O O O Hf O O Hf Hf O Hf O O O Hf O Hf O O O O O Hf O Hf O O O Hf O O Hf O O Hf Hf O O Hf O O O O Hf Hf O O O O Hf O Hf O O Hf O O O Hf O O O Hf O Hf O O Hf O Gd Y O Gd O O O Y O Y Gd Y O O O O O O Gd", "tags": "11100011111001000110111001011001110001011000001100101011000001110010000121212211121221122211111221212111221211112122221122111122221211222222112111111111111111111111", "positions_angstrom": [[4.165, 2.554, 12.537], [4.866, 3.697, 13.468], [6.578, 7.125, 9.451], [1.159, 3.825, 6.272], [6.919, 7.622, 6.288], [6.469, 1.469, 6.509], [10.367, 4.332, 10.306], [0.455, 1.752, 15.623], [1.106, 0.366, 15.021], [9.896, 0.785, 10.396], [4.455, 10.032, 11.464], [8.874, 3.632, 6.597], [10.361, 4.846, 8.773], [4.646, 10.427, 18.558], [3.841, 4.795, 6.076], [1.033, 4.197, 7.859], [7.846, 0.888, 7.187], [8.464, 1.369, 10.039], [3.293, 10.378, 10.416], [4.77, 3.497, 5.677], [6.527, 7.316, 13.99], [9.723, 4.713, 12.729], [2.622, 4.875, 16.666], [8.081, 8.376, 7.172], [1.217, 0.791, 8.509], [9.322, 1.81, 15.65], [1.856, 8.238, 7.69], [2.731, 3.589, 15.711], [0.609, 10.382, 9.699], [8.982, 2.022, 6.891], [10.392, 9.069, 9.141], [7.599, 6.127, 13.251], [5.678, 8.068, 10.36], [6.168, 8.447, 12.86], [2.26, 1.358, 7.406], [3.602, 4.779, 7.675], [3.718, 9.927, 8.899], [9.185, 5.877, 13.89], [2.317, 4.683, 5.484], [8.892, 5.192, 15.333], [3.137, 2.821, 11.309], [7.567, 8.204, 8.731], [1.594, 2.268, 6.257], [10.159, 4.002, 5.646], [4.715, 6.122, 5.754], [6.066, 3.047, 6.56], [3.605, 4.254, 14.39], [7.797, 2.472, 10.868], [0.318, 7.854, 8.165], [0.245, 6.421, 8.939], [1.757, 9.843, 10.703], [8.157, 9.908, 6.63], [1.626, 3.216, 11.788], [4.162, 3.597, 8.617], [1.671, 5.69, 12.166], [5.031, 8.534, 11.734], [7.372, 3.883, 6.036], [3.384, 2.216, 8.218], [7.768, 0.681, 8.772], [3.17, 9.232, 7.523], [5.41, 7.195, 6.764], [3.852, 3.829, 10.19], [7.267, 5.907, 10.206], [0.626, 4.543, 11.789], [5.585, 6.609, 8.279], [2.811, 0.039, 6.63], [3.034, 1.436, 10.549], [9.612, 7.793, 7.044], [8.996, 4.578, 7.92], [4.389, 8.449, 6.832], [5.712, 3.369, 8.132], [3.609, 2.341, 16.221], [4.302, 10.48, 24.088], [9.841, 6.661, 18.597], [5.774, 10.481, 22.703], [3.298, 10.421, 20.358], [3.01, 8.738, 24.46], [8.294, 6.979, 22.509], [6.786, 1.67, 17.06], [9.728, 8.702, 20.407], [0.572, 1.795, 19.168], [8.298, 3.48, 22.51], [9.668, 1.763, 20.696], [4.302, 3.48, 24.091], [6.886, 5.233, 22.994], [6.798, 8.832, 17.224], [0.598, 5.164, 19.221], [5.769, 6.982, 22.701], [0.203, 1.73, 24.511], [0.203, 8.732, 24.513], [6.062, 1.587, 18.96], [9.733, 5.206, 20.725], [8.458, 3.47, 20.404], [9.805, 3.518, 18.798], [1.909, 5.297, 20.877], [3.049, 10.481, 22.502], [5.45, 8.729, 24.516], [1.991, 8.692, 20.767], [9.554, 3.48, 24.091], [2.391, 7.13, 14.686], [1.636, 5.235, 22.989], [1.901, 1.705, 20.887], [9.807, 8.724, 16.672], [4.717, 7.071, 18.57], [1.639, 1.732, 22.987], [0.518, 6.984, 22.698], [7.284, 7.02, 18.974], [6.889, 1.73, 22.996], [4.366, 1.906, 20.098], [7.135, 1.713, 20.837], [5.995, 8.747, 19.045], [8.67, 6.986, 20.444], [5.774, 3.482, 22.704], [7.175, 5.264, 20.823], [1.638, 8.733, 22.986], [0.523, 10.482, 22.697], [0.201, 5.232, 24.513], [5.448, 5.232, 24.517], [2.0, 6.767, 18.731], [3.169, 3.474, 20.459], [9.552, 6.981, 24.09], [8.3, 10.474, 22.51], [4.375, 5.053, 20.091], [7.257, 10.476, 19.029], [4.459, 8.727, 20.514], [8.665, 10.447, 20.462], [3.047, 3.483, 22.506], [9.557, 10.478, 24.09], [8.26, 5.233, 24.464], [8.263, 1.733, 24.465], [3.327, 6.218, 13.254], [3.007, 5.237, 24.46], [9.77, 0.203, 18.665], [6.866, 3.475, 19.037], [6.888, 8.731, 22.994], [3.042, 6.99, 22.504], [0.522, 3.483, 22.698], [3.01, 1.734, 24.459], [4.299, 6.983, 24.089], [5.451, 1.73, 24.516], [3.263, 7.022, 20.293], [1.957, 0.11, 18.902], [8.26, 8.73, 24.467], [6.081, 5.383, 18.986], [7.191, 8.722, 20.857], [7.527, 3.449, 15.957], [7.212, 4.538, 11.755], [3.732, 7.667, 12.055], [3.4, 6.872, 16.645], [7.562, 7.934, 14.994], [10.093, 7.159, 13.929], [5.107, 6.73, 14.548], [0.77, 8.638, 14.999], [5.078, 4.959, 12.445], [0.616, 8.681, 18.558], [8.187, 7.014, 16.808], [2.89, 0.41, 16.924], [1.853, 3.489, 18.997], [1.004, 1.657, 17.164], [6.655, 5.211, 17.066], [1.276, 3.088, 15.079], [2.224, 8.779, 16.785], [6.302, 3.341, 14.081], [8.28, 10.458, 16.933]]}, "structure_after_r2SCAN": {"cell_angstrom": [10.5, 10.5, 30.0], "elements": "O Si Si Si O O O Si O O O Si Si O Si O Si Si Si O Si O O Si O O O Si Si O O O O O Si O O Si O O Si O O O O Si O O Si O O O O Si O Si O O O Si Si O O Si O O O O O O O O Hf O O Hf O O O O Hf O O Hf Hf O Hf O O O Hf O Hf O O O O O Hf O Hf O O O Hf O O Hf O O Hf Hf O O Hf O O O O Hf Hf O O O O Hf O Hf O O Hf O O O Hf O O O Hf O Hf O O Hf O Gd Y O Gd O O O Y O Y Gd Y O O O O O O Gd", "tags": "11100011111001000110111001011001110001011000001100101011000001110010000121212211121221122211111221212111221211112122221122111122221211222222112111111111111111111111", "positions_angstrom": [[4.214, 2.552, 12.55], [4.978, 3.654, 13.479], [6.596, 7.103, 9.451], [1.159, 3.825, 6.272], [6.919, 7.622, 6.288], [6.469, 1.469, 6.509], [10.43, 4.34, 10.306], [0.661, 1.665, 15.686], [1.212, 0.278, 15.014], [9.895, 0.768, 10.399], [4.482, 9.988, 11.478], [8.874, 3.632, 6.597], [10.361, 4.846, 8.773], [4.972, 10.337, 18.667], [3.841, 4.795, 6.076], [1.033, 4.197, 7.859], [7.846, 0.888, 7.187], [8.462, 1.348, 10.052], [3.326, 10.362, 10.428], [4.77, 3.497, 5.677], [6.665, 7.323, 14.018], [9.821, 4.731, 12.713], [2.753, 4.785, 16.741], [8.081, 8.376, 7.172], [1.217, 0.791, 8.509], [9.529, 1.778, 15.758], [1.856, 8.238, 7.69], [2.893, 3.522, 15.759], [0.614, 10.381, 9.704], [8.982, 2.022, 6.891], [10.392, 9.069, 9.141], [7.725, 6.159, 13.24], [5.7, 8.001, 10.41], [6.256, 8.457, 12.892], [2.26, 1.358, 7.406], [3.602, 4.779, 7.675], [3.718, 9.927, 8.899], [9.307, 5.885, 13.882], [2.317, 4.683, 5.484], [9.013, 5.151, 15.296], [3.186, 2.805, 11.318], [7.567, 8.204, 8.731], [1.594, 2.268, 6.257], [10.159, 4.002, 5.646], [4.715, 6.122, 5.754], [6.066, 3.047, 6.56], [3.76, 4.228, 14.446], [7.814, 2.484, 10.856], [0.318, 7.854, 8.165], [0.245, 6.421, 8.939], [1.776, 9.859, 10.703], [8.157, 9.908, 6.63], [1.658, 3.162, 11.772], [4.162, 3.597, 8.617], [1.816, 5.616, 12.19], [5.086, 8.508, 11.787], [7.372, 3.883, 6.036], [3.384, 2.216, 8.218], [7.768, 0.681, 8.772], [3.17, 9.232, 7.523], [5.41, 7.195, 6.764], [3.863, 3.83, 10.192], [7.31, 5.88, 10.181], [0.716, 4.525, 11.784], [5.585, 6.609, 8.279], [2.811, 0.039, 6.63], [3.128, 1.424, 10.553], [9.612, 7.793, 7.044], [8.996, 4.578, 7.92], [4.389, 8.449, 6.832], [5.712, 3.369, 8.132], [3.808, 2.276, 16.206], [4.71, 10.382, 24.145], [10.184, 6.554, 18.669], [6.183, 10.383, 22.76], [3.638, 10.329, 20.422], [3.418, 8.639, 24.517], [8.703, 6.881, 22.566], [6.994, 1.584, 17.151], [10.066, 8.601, 20.456], [0.915, 1.697, 19.23], [8.706, 3.382, 22.567], [10.035, 1.661, 20.748], [4.711, 3.382, 24.148], [7.295, 5.135, 23.052], [7.089, 8.715, 17.326], [0.96, 5.067, 19.28], [6.178, 6.883, 22.758], [0.612, 1.632, 24.568], [0.611, 8.634, 24.571], [6.407, 1.502, 19.079], [10.104, 5.108, 20.784], [8.84, 3.377, 20.472], [10.166, 3.424, 18.876], [2.277, 5.201, 20.93], [3.457, 10.383, 22.56], [5.858, 8.631, 24.573], [2.355, 8.606, 20.818], [9.962, 3.382, 24.148], [2.535, 6.979, 14.786], [2.044, 5.137, 23.046], [2.27, 1.604, 20.951], [10.078, 8.607, 16.739], [5.045, 6.982, 18.696], [2.048, 1.634, 23.045], [0.927, 6.886, 22.755], [7.614, 6.908, 19.051], [7.298, 1.632, 23.053], [4.721, 1.838, 20.168], [7.514, 1.612, 20.909], [6.336, 8.647, 19.162], [9.032, 6.875, 20.498], [6.182, 3.383, 22.761], [7.556, 5.168, 20.896], [2.047, 8.635, 23.044], [0.932, 10.384, 22.754], [0.609, 5.134, 24.571], [5.856, 5.134, 24.574], [2.35, 6.688, 18.8], [3.505, 3.378, 20.53], [9.96, 6.883, 24.148], [8.709, 10.376, 22.568], [4.724, 4.936, 20.156], [7.584, 10.383, 19.103], [4.812, 8.644, 20.605], [9.015, 10.352, 20.52], [3.455, 3.385, 22.564], [9.965, 10.38, 24.147], [8.669, 5.135, 24.522], [8.672, 1.635, 24.523], [3.443, 6.153, 13.316], [3.415, 5.139, 24.517], [10.099, 0.104, 18.731], [7.244, 3.383, 19.125], [7.296, 8.633, 23.051], [3.451, 6.892, 22.562], [0.93, 3.385, 22.756], [3.419, 1.636, 24.516], [4.708, 6.885, 24.146], [5.859, 1.632, 24.574], [3.614, 6.943, 20.364], [2.288, 0.034, 18.968], [8.669, 8.632, 24.524], [6.418, 5.277, 19.094], [7.558, 8.627, 20.924], [7.674, 3.358, 15.969], [7.317, 4.54, 11.768], [3.798, 7.658, 12.178], [3.67, 6.769, 16.739], [7.704, 7.924, 15.032], [10.236, 7.155, 13.945], [5.256, 6.701, 14.566], [0.988, 8.561, 15.067], [5.181, 4.928, 12.463], [0.93, 8.595, 18.628], [8.442, 6.929, 16.848], [3.22, 0.335, 17.002], [2.2, 3.376, 19.066], [1.278, 1.545, 17.206], [6.847, 5.104, 17.145], [1.454, 3.008, 15.119], [2.517, 8.732, 16.819], [6.428, 3.282, 14.052], [8.557, 10.371, 16.988]]}, "run_times": ["melt and quench of 2 cells with the learned potential PET-MAD, 64 runs (164 atoms): 1,919 to 4,267 s each on 4 vCPUs (AMD EPYC, Intel Xeon).", "r²SCAN relaxation in VASP, 128 runs (164 atoms): 941 to 3,904 s each on 16 vCPUs (AMD EPYC, Intel Xeon).", "HSE06 single point in VASP, 4 runs (164 atoms): 1,253 to 2,311 s each on 16 vCPUs (AMD EPYC, Intel Xeon)."]}